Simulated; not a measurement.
{"formula": "Cs2PbZnO4", "space_group": "I-4", "property": "effective masses", "method": {"name": "r²SCAN without spin–orbit coupling or phonons, as the bare bands' conductivity masses, averaged over each edge's carriers at 300 K", "program": "The DFT code and BoltzTraP2 26.3.1"}, "notes": ["A carrier's mass is the harmonic mean over directions.", "The distance to the next band is the least at one k-point, among the states within 0.1 eV of the edge.", "Spin–orbit coupling on its heavy atoms can change the masses markedly.", "The remaining notes are on the crystal's structure and ground state.", "The gap of an oxide of Zn, Cd, In or tetravalent Sn in r²SCAN is often half the real one."], "caution": "Some of these results are doubtful; see the notes after them.", "values": {"electron_mass_mₑ": 0.44, "electron_masses_by_direction_mₑ": {"in the ab plane": 0.46, "along c": 0.41}, "electron_density_of_states_mass_mₑ": 0.43, "effective_density_of_conduction_states_at_300_K_per_cm3": 7e+18, "conduction_bottom_at": "Γ", "distance_to_the_next_conduction_band_eV": 3.75, "hole_mass_mₑ": 1.9, "hole_masses_by_direction_mₑ": {"in the ab plane": 2.8, "along c": 1.2}, "hole_density_of_states_mass_mₑ": 1.8, "effective_density_of_valence_states_at_300_K_per_cm3": 6.3e+19, "valence_top_at": "Γ", "distance_to_the_next_valence_band_eV": 0.27}, "structure": {"cell": {"a": 6.303, "c": 8.139}, "sites": [["Cs", "2a", 0, 0, 0], ["Cs", "2c", 0, 0.5, 0.25], ["Pb", "2b", 0, 0, 0.5], ["Zn", "2d", 0, 0.5, 0.75], ["O", "8g", 0.1202, 0.255, 0.6336]], "relaxed_in": "r²SCAN", "starting_structure": "a calculated one from the Alexandria database"}, "ground_state": {"method": "r²SCAN", "program": "dft", "energy_above_hull_meV_per_atom": 48, "magnetic_order": "none"}, "notes_on_the_results": {"notes": ["The gap of these bands, 1.39 eV, is well under HSE06's with spin–orbit coupling, 2.41, so their edges may be other states than the real ones, or have other shapes."], "on_the_method": {"known_error": "These bands' gap is far from HSE06's, which our tests don't cover, and a light band's mass can then be off by a factor of two or more."}}, "run_times": {"this_property": ["r²SCAN single point with band energies, 4 runs (8 atoms, 4×4×4 k-mesh): from 8 s (bands at 52 k-points) to 33 s (bands at 112 k-points) on 4 vCPUs, summing to 71 s.", "r²SCAN single point with band energies, 2 runs (8 atoms, 4×4×4 k-mesh, bands at 320 k-points): 10 to 18 s each on 16 vCPUs (Intel Xeon).", "BoltzTraP2, band interpolation and Boltzmann transport (8 atoms, 4 bands, 228 irreducible k-points): 14 s on 4 vCPUs (AMD EPYC).", "Together these used 13 vCPU-minutes."]}}